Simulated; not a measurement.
{"formula": "LiGeTaO5", "space_group": "C2/c", "property": "spin–orbit splittings at the band edges", "method": {"name": "r²SCAN with spin–orbit coupling", "program": "dft", "known_error": "In our tests on 11 semiconductors with no atom heavier than tellurium, r²SCAN's split-off energies were typically 5% under the measured ones (in Carrier and Wei, arXiv:cond-mat/0403409), while its gaps are usually too narrow, and its spin splittings have had only one test against measurement (Sakano et al., arXiv:1205.3005)."}, "notes": ["The bands, and so the gap, were made self-consistent with spin–orbit coupling, with no atom moved.", "The crystal has an inversion, which with time reversal keeps every level twofold, so no band's spins are split.", "Coordinates of k are in the reciprocal axes of the conventional cell.", "The remaining notes are on the crystal's structure and ground state.", "In a wide-gap oxide of Ti, V, Nb, Ta, Mo or W, the gap in r²SCAN is typically 0 to 15% below the measured edge of absorption, by our tests."], "values": {"r²SCAN_gap_without_the_coupling_eV": 4.37, "r²SCAN_gap_with_the_coupling_eV": 4.31, "valence_top_at": "zone-boundary point k = (0.5, 0.5, 0)", "conduction_bottom_at": "zone-boundary point k = (0.5, 0.5, 0)", "valence_spin_splitting_meV": 0, "valence_spin_splitting_coefficient_α_eV_Å": 0, "conduction_spin_splitting_meV": 0, "conduction_spin_splitting_coefficient_α_eV_Å": 0}, "structure": {"cell": {"a": 7.599, "b": 8.104, "c": 7.492, "beta": 119.58}, "sites": [["Li", "4e", 0, 0.3078, 0.25], ["Ge", "4e", 0, 0.6388, 0.25], ["Ta", "4a", 0, 0, 0], ["O", "4e", 0, 0.0675, 0.25], ["O", "8f", -0.0013, 0.2381, 0.558], ["O", "8f", 0.1985, 0.4962, 0.3489]], "relaxed_in": "r²SCAN", "starting_structure": "a measured one from the Crystallography Open Database"}, "ground_state": {"method": "r²SCAN", "program": "dft", "energy_above_hull_meV_per_atom": 8, "magnetic_order": "none"}, "notes_on_the_results": {"notes": ["Without the coupling, the conduction edge at the zone-boundary point k = (0.5, 0.5, 0) has three levels within 389 meV. With it, the second pair of levels there lies 239 meV higher than the first, and the third 564 meV higher. The closest fit to one threefold level has a split-off energy of 353 meV, with the reverse of the coupling's sign in p orbitals. That doesn't count as a value, since levels so far apart may be unrelated, and fit by chance.", "Without the coupling, the valence edge isn't a threefold level that lies clear of the other bands, so it gets no split-off energy."]}, "run_times": {"this_property": ["r²SCAN+SOC single point with band energies (16 atoms, 45 k-points, with a search for the band edges over many further k-points): 12 s on 16 vCPUs (AMD EPYC)."]}}